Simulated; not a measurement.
{"formula": "CaMn2ZrO6", "space_group": "R3", "property": "band gap", "method": {"name": "HSE06, without phonons or spin–orbit coupling", "program": "dft", "known_error": "In our tests on 44 magnetic insulators of 3d metals, HSE06 missed the measured gap, mostly an edge of absorption, by 0.7 eV on average, and was usually too wide."}, "notes": ["The least direct gap is taken within one spin.", "HSE06's band edges were sought on its k-mesh, at points where the ground state's bands lie at or near their edges, and where its own levels pointed to a narrower gap. So a place that symmetry doesn't fix is usually taken from those bands, and is only rough.", "Coordinates of k are in the reciprocal axes of the conventional cell.", "The remaining notes are on the crystal's structure and ground state.", "r²SCAN+U can choose the wrong magnetic order, or give one to a crystal that really has none."], "structure": {"cell": {"a": 5.314, "c": 14.244}, "sites": [["Ca", "3a", 0, 0, 0], ["Mn", "3a", 0, 0, 0.2171], ["Mn", "3a", 0, 0, 0.7273], ["Zr", "3a", 0, 0, 0.516], ["O", "9b", 0.0452, 0.3625, 0.7988], ["O", "9b", 0.0833, 0.7438, 0.287]], "relaxed_in": "r²SCAN+U (U = 1.7 eV on Mn)", "starting_structure": "a calculated one from the Alexandria database"}, "values": {"band_gap_eV": 1.43, "gap_type": "indirect", "valence_top_at": "zone-boundary point k = (0.5, 0, 0.5)", "conduction_bottom_at": "zone-boundary point k = (0, 0.5, 1)", "least_direct_gap_eV": 1.79, "least_direct_gap_at": "near k = (0.52, −0.07, 0.38)", "sizes_of_the_largest_moments_within_atomic_spheres_μB": {"Mn": 4.07}}, "ground_state": {"method": "r²SCAN+U", "program": "dft", "energy_above_hull_meV_per_atom": 74, "band_gap_eV": 0.72, "magnetic_order": "ferromagnetic"}, "notes_on_the_results": {"notes": ["Both edges belong to the majority spin."]}, "run_times": {"this_property": ["HSE06 single point with band energies (10 atoms, 4×4×4 k-mesh, bands at 2 k-points, spin-polarised): 32 s on 16 vCPUs (AMD EPYC)."]}}